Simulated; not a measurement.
{"formula": "Ti3CAsN", "space_group": "P-3m1", "property": "Bader charges", "method": {"name": "r²SCAN, with Bader's analysis of the density", "program": "our DFT code", "known_error": "In our tests on over 100 crystals, our DFT code's and VASP's mean charges of an element differed by 0.01 e in the median, and by about 0.3 e at most, in perchlorates, where our DFT code's match a calculation with all the electrons."}, "notes": ["Sites are numbered by element in the order of the structure's list, and are given only where an element's atoms differ by 0.05 e or more.", "A Bader charge is not an oxidation state: in a salt it's usually smaller, and in an alloy it also counts how the atoms share the space.", "Our own script averages the atoms' charges, and gives any maximum of the density on a bond between two like atoms of a non-metal or metalloid to those atoms.", "Electrons between the atoms, as in an electride, count as an atom's unless the density has a maximum there."], "structure": {"cell": {"a": 3.151, "c": 16.637}, "sites": [["Ti", "1a", 0, 0, 0], ["Ti", "1b", 0, 0, 0.5], ["Ti", "2d", "1/3", "2/3", 0.1351], ["Ti", "2d", "1/3", "2/3", 0.359], ["C", "2d", "1/3", "2/3", 0.5762], ["As", "2c", 0, 0, 0.2456], ["N", "2d", "1/3", "2/3", 0.9271]], "relaxed_in": "r²SCAN", "starting_structure": "a calculated one from the Open Quantum Materials Database"}, "values": {"mean_charges_e": {"Ti": 1.65, "C": -1.93, "As": -1.17, "N": -1.86}, "charges_of_unlike_sites_e": {"Ti1": 1.71, "Ti2": 1.75, "Ti3": 1.61, "Ti4": 1.62}, "mean_basin_volumes_Å3": {"Ti": 8.6, "C": 13.2, "As": 20.6, "N": 11.9}}, "ground_state": {"method": "r²SCAN", "program": "our DFT code", "energy_above_hull_meV_per_atom": 67, "magnetic_order": "none"}, "run_times": {"this_property": ["Our DFT code, r²SCAN single point with Bader charges (12 atoms, 729 k-points): 28 s on 4 vCPUs (AMD EPYC)."]}}